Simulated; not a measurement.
{"property": "core-level binding energies and their shifts (XPS)", "surface": "β-Si₃N₄(10-10) with 4.5 NH₂ and 4.5 NH per nm²", "species": "ZrCl4 (zirconium tetrachloride), adsorbed whole. Its Zr is bonded to 2 N of the surface. It accepts 2 hydrogen bonds.", "series": ["Core levels after adsorption of the compounds MCl4 on β-Si₃N₄(10-10) with 4.5 NH₂ and 4.5 NH per nm², changing the central atom M", "Core levels after adsorption of ZrCl4 on NHx-ended silicon nitride, changing its form and face"], "slab": "The slab was cut from the bulk crystal, with six planes of Si. Its lowest layers are held at the bulk's places, and their cut bonds are capped with H. Its top was annealed with the learned potential PET-MAD-S 1.6, and r²SCAN+rVV10 then chose among several forms. Here its cell has 36 Si, 54 N, 30 H, Zr and 4 Cl in all, on 1.32 nm², which makes 0.76 of the added species per nm².", "definition": "A binding energy is the energy that takes one electron out of that atom's core shell, with the other electrons relaxed and the nuclei held, as in the main line of an X-ray photoelectron spectrum (XPS). It counts from the clean face's vacuum level, with the substrate's own lines held where they are on the clean face, as spectra are aligned in practice. A measured spectrum counts from the sample's Fermi level, and so lies several eV lower, so it's the distances between the lines here, the substrate's included, that compare with one. A shift is this line less the other, so that a positive one is a higher binding energy. Its initial-state part is the change in the depth of the shell's Kohn–Sham level without a hole, and its final-state part is the rest, which is negative where the hole is better screened. Satellites, multiplets and vibrations are left out.", "method": "Plane-wave PAW DFT in VASP 6.6.1, in r²SCAN, HSE06 and PBEsol, all on that one structure, with a cutoff of 450 eV, real-space projectors, Gaussian smearing of 0.05 eV, the Γ point, and the Coulomb kernel cut off across the vacuum. The PAW files are Si_GW, N_GW, H, Zr_sv and Cl_GW. Each energy is the difference of two self-consistent total energies, with and without the hole (ΔSCF). The hole is spherical and has no spin, and the rest of the core is frozen. The runs have no spin. The electron leaves the slab. Our own classical correction turns the thin slab, with a hole in every cell, into a thick solid with one hole. It treats the hole as a charge in a layered dielectric (after Komsa and Pasquarello, Phys. Rev. Lett. 110, 095505, 2013), whose permittivity is the slab's own answer to a field in r²SCAN. With a hole the bands' fillings are held, with few or no empty bands, so VASP's warnings of too few bands and of their order are expected. The energy is minimised until a step gains under 3 meV, or for at most 16 steps (twice, if those still gain over 30), in PBEsol from the ground state's orbitals, and then in each other functional from the last one's. That aims at the state which grows out of the ground state, though where the hole pulls an empty level down, electrons can drift into it. Charges are Bader's, from critic2, and count the hole's own. They're only a rough guide to a shift, since a hole makes its atom's basin swell, and the border between two atoms of one element moves easily. So a species' gain of Bader electrons overstates what the hole draws from the slab, most of all where its atom is bonded to the surface. A bond here is a distance within about 0.4 Å of the sum of two covalent radii.", "scale": "The calculation gives only differences, so each functional is made to match one measured line of each element, which no shift depends on: Zr 3d5/2 at 178.8 eV from the Fermi level in zirconium (as given by the X-Ray Data Booklet), with HSE06 made to match r²SCAN on ZrCl4 gas instead; Cl 2p3/2 at 207.39 eV in HCl gas (as given by Beach, 1985); N 1s at 405.52 eV in NH3 gas (as given by Jana and Herbert, 2023); Si 2p3/2 at 107.1 eV in SiH4 gas (our estimate from the 107.3 eV that Ozaki et al., 2016 give for Si 2p, which we take for the doublet's centre). ", "known_errors": "Our lab check was on OH, water and small molecules on oxides, half of them on TiO₂. r²SCAN missed 14 measured shifts between two lines of one element in one sample by 0.30 eV on average, or 11% of their mean size (HSE06 by 0.31 eV and PBEsol by 0.29 eV), and by 1.1 at most, and had the right sign in 14 of the 14 of 0.2 eV or more. It missed 4 distances between lines of unlike elements by 0.34 eV on average, or 0.16% (HSE06 by 0.26 eV and PBEsol by 0.53 eV), and by 0.5 at most. That met our own marks. It had no case like this one, with such a species on this sort of substrate, so these values' errors may be larger. A transition metal's own line in a compound is less sure: r²SCAN missed 6 measured shifts of Ti, Cr, Fe and Co between gases by 0.45 eV on average, or 18% (HSE06 by 0.30 eV). The scale of Zr is set in a metallic crystal, and carries over to other materials less well. On such scales r²SCAN's binding energies of gases were off from measurements by -0.1 to +0.1 eV for Sn, -1.2 to -0.3 eV for Ti, -1.1 to -0.3 eV for Cr, +0.3 to +0.4 eV for Fe and +0.2 to +0.9 eV for Co (at most 0.3%), and no other element was tested. A distance between such a line and another element's has that error too, and shifts between like compounds should be surer. On the molecules by which we chose the PAW files, r²SCAN's shifts differed on average from those of all-electron PySCF, whose whole core relaxes, by 0.05 eV for Zr (2%; 4 molecules; 0.05 eV in the final-state part alone), 0.09 eV for Cl (3%; 7 molecules; 0.03 eV in the final-state part alone), 0.04 eV for N (1%; 8 molecules; 0.02 eV in the final-state part alone) and 0.18 eV for Si (7%; 6 molecules; 0.11 eV in the final-state part alone). In tests on a few insulators and semiconductors, a line moved by 0.03 eV on average and 0.16 at most with the holes twice as far apart, at the same coverage (21 holes, in PBEsol); by 0.03 eV on average and 0.10 at most with a thicker slab (9 holes, in PBEsol); by 0.01 eV on average and 0.08 at most with a finer k-mesh (15 holes, in PBEsol); by 0.03 eV on average and 0.13 at most with a cutoff of 600 eV and exact projectors (9 holes, in r²SCAN). Between our thin slabs of one compound, the distance of the substrate's own lines from each other varies by up to about 0.4 eV (0.7 in SrTiO₃). No shift of a surface species from a free molecule was checked against measurements, and such a one also has the error of the face's vacuum level. The lines are for this coverage, and include the field of the species in the other cells. In three PBEsol tests outside metals, a quarter of the coverage moved a line by 0.14 to 0.37 eV, or 14 to 27% of the species' change to the vacuum level. A line also depends on its structure: bonds 0.02 Å shorter moved one molecule's Hf 4f by 0.22 eV.", "substrate": {"about": "Its own lines are of a hole on one atom near the clean slab's middle, which is only 4 Å under its outermost atoms, moved by their initial-state shifts to the mean of that element's atoms there.", "binding_energy_eV": {"Si 2p3/2": {"r²SCAN": 105.57, "HSE06": 105.59, "PBEsol": 105.45}, "N 1s": {"r²SCAN": 401.35, "HSE06": 401.4, "PBEsol": 401.47}}, "electronic_permittivity_in_the_slab's_middle_in_r²SCAN": 3.7, "change_of_the_vacuum_level_from_the_clean_face's_in_r²SCAN_eV": 1.64}, "lines": [{"line": "Zr 3d5/2", "atom": "Zr1", "which_is": "Zr in ZrCl4, bonded to 4 Cl, and to 2 N of the surface", "atoms_like_it_with_itself": 1, "bond_lengths_ang": {"Cl": [2.38, 2.46, 2.46, 2.48], "surface N": [2.33, 2.34]}, "height_over_the_clean_face's_outermost_heavy_atom_ang": 1.4, "binding_energy_eV": {"r²SCAN": 186.24, "HSE06": 186.25, "PBEsol": 185.82}, "shifts": [{"from": "free ZrCl4's Zr bonded to 4 Cl", "eV": {"r²SCAN": -3.11, "HSE06": -3.1, "PBEsol": -3.14}, "initial-state_part_in_r²SCAN_eV": -1.86, "final-state_part_in_r²SCAN_eV": -1.25}], "in_r²SCAN": {"bader_charge_without_and_with_the_hole_e": [2.42, 2.32], "species'_gain_of_bader_electrons_with_the_hole": 0.36, "correction_for_the_hole's_images_already_included_eV": 2.54}}, {"line": "Cl 2p3/2", "atom": "Cl2", "which_is": "Cl in ZrCl4, bonded to Zr", "atoms_like_it_with_itself": 2, "bond_lengths_ang": {"Zr": [2.38]}, "height_over_the_clean_face's_outermost_heavy_atom_ang": 3.6, "binding_energy_eV": {"r²SCAN": 202.24, "HSE06": 202.25, "PBEsol": 202.29}, "shifts": [{"from": "free ZrCl4's Cl bonded to Zr", "eV": {"r²SCAN": -3.76, "HSE06": -3.78, "PBEsol": -3.71}, "initial-state_part_in_r²SCAN_eV": -2.77, "final-state_part_in_r²SCAN_eV": -0.99}], "in_r²SCAN": {"bader_charge_without_and_with_the_hole_e": [-0.61, 0.07], "species'_gain_of_bader_electrons_with_the_hole": 0.19, "correction_for_the_hole's_images_already_included_eV": 2.72}}, {"line": "Cl 2p3/2", "atom": "Cl3", "which_is": "Cl in ZrCl4, bonded to Zr", "atoms_like_it_with_itself": 2, "bond_lengths_ang": {"Zr": [2.46]}, "hydrogen_bonds": ["accepted from N, 2.39 Å from the H"], "height_over_the_clean_face's_outermost_heavy_atom_ang": 0.8, "binding_energy_eV": {"r²SCAN": 202.72, "HSE06": 202.71, "PBEsol": 202.75}, "shifts": [{"from": "free ZrCl4's Cl bonded to Zr", "eV": {"r²SCAN": -3.28, "HSE06": -3.31, "PBEsol": -3.26}, "initial-state_part_in_r²SCAN_eV": -2.19, "final-state_part_in_r²SCAN_eV": -1.09}], "in_r²SCAN": {"bader_charge_without_and_with_the_hole_e": [-0.68, 0.04], "species'_gain_of_bader_electrons_with_the_hole": 0.14, "correction_for_the_hole's_images_already_included_eV": 2.47}}, {"line": "N 1s", "atom": "N4", "which_is": "surface N bonded to 2 H and Si, and to Zr of the species", "atoms_like_it_with_itself": 2, "bond_lengths_ang": {"H": [1.02, 1.04], "Si": [1.79], "species Zr": [2.33]}, "hydrogen_bonds": ["donated to N, 1.83 Å from the H"], "height_over_the_clean_face's_outermost_heavy_atom_ang": 0.0, "binding_energy_eV": {"r²SCAN": 402.7, "HSE06": 402.8, "PBEsol": 402.7}, "shifts": [{"from": "the substrate's own line", "eV": {"r²SCAN": 1.36, "HSE06": 1.4, "PBEsol": 1.22}, "initial-state_part_in_r²SCAN_eV": 0.88, "final-state_part_in_r²SCAN_eV": 0.48}], "in_r²SCAN": {"bader_charge_without_and_with_the_hole_e": [-1.66, -1.47], "correction_for_the_hole's_images_already_included_eV": 2.37}}], "agreement_of_the_functionals": {"shifts_whose_sign_they_agree_on": 4, "shifts_whose_sign_they_disagree_on": 0, "their_mean_span": "0.08 eV, or 3% of the shifts' mean size"}, "clean_face's_top_atoms'_binding_energies_in_r²SCAN_eV": ["N bonded to 2 H and Si, 0.0 Å deep: 402.44", "N bonded to H and 2 Si, 2.2 Å deep: 401.51", "N bonded to 3 Si, 2.4 Å deep: 401.51"], "structure": {"about": "In Å, with z along the outward normal. The atoms with lines are numbered, and the rest of the species and the slab's nearest atoms follow.", "cell_ang": [[11.558, 0.0, 0.0], [-1.572, 11.451, 0.0], [0.0, 0.0, 23.0]], "atoms": ["Zr1 0.00 0.00 0.00", "Cl2 0.59 0.65 2.21", "Cl3 -0.31 2.36 -0.61", "N4 -1.89 -0.06 -1.37", "Cl 2.38 0.07 -0.64", "Cl -1.44 -1.66 1.14", "H -2.30 -0.97 -1.16", "H -2.62 0.61 -1.06", "Si -1.76 0.18 -3.13", "N 0.22 -1.88 -1.36", "H -0.35 3.52 -2.70", "H 3.64 0.03 -2.67", "H -0.61 -2.43 -1.15", "H 1.68 1.75 -2.66", "N -2.80 -1.00 -3.82", "N -0.12 -0.15 -3.54", "N -3.88 1.90 -1.34", "N -2.31 1.75 -3.55", "H 0.99 -2.51 -1.05", "H -3.24 2.55 -0.90", "H 3.02 -2.88 -0.91", "Si 0.43 -1.73 -3.13", "N 3.88 0.02 -3.66", "N -0.51 3.85 -3.65", "Si -3.94 2.10 -3.07"]}, "run_times": ["the ground state of a slab in VASP, in PBEsol and then r²SCAN and then HSE06, with its answer to a field (125 atoms): 1,091 s on 16 vCPUs (AMD EPYC).", "a core hole of a slab in VASP, in PBEsol and then r²SCAN and then HSE06, 4 runs (125 atoms): 423 to 651 s each on 16 vCPUs (AMD EPYC, Intel Xeon)."]}